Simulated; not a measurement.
{"formula": "Tl3Ca2PaS6", "space_group": "C2/m", "property": "relaxed structure and formation energy", "method": {"name": "r²SCAN+rVV10", "program": "dft", "known_error": "On compounds of Pa to Cm in our tests, with or without rVV10, it missed over 50 measured formation enthalpies by 0.07 to 0.08 eV per atom and 147 volumes by 2.2% on average. Its competing phases and elements may have used any of our builds. Put on one zero, their energies agreed within 0.13 meV per atom in nine of ten, but about one magnetic run in fifty ended in another state."}, "notes": ["A learned potential took the relaxation's first steps, and DFT finished it. No distortion of lower symmetry was looked for, except any that an order of spins or orbitals brings, so the crystal may be unstable against one.", "The values with spin–orbit coupling rest on a further run, with no atom moved. All the others leave it out. With Pa to Cm we haven't tested the coupling's effect on the formation energy against measurement, and it can differ much between functionals and between programs.", "The hull is built from a list of measured and predicted phases of these elements, in the same method. Most of those were relaxed by a learned potential and then loosely by DFT, which in a few left the potential's cell as it was.", "In our tests the cohesive energies of Th to Cm missed by up to 1 eV per atom.", "Without spin–orbit coupling, which lowers free atoms of Tl, Pb, Bi and Po, the cohesive energy is too high.", "A label such as Tl1 counts that element's sites, in the structure's order.", "The formation energy is relative to hcp Tl, fcc Ca, tetragonal Pa and orthorhombic S₈.", "Our list of phases has no other structure of this formula, so none was compared.", "Few compounds of Pa have been made, so a missing competing phase is likelier than usual.", "Protactinium has no stable isotope, so this crystal is radioactive.", "The gap in r²SCAN+rVV10 is typically 20 to 30% too narrow, by our tests.", "With spin–orbit coupling a gap in r²SCAN+rVV10 is usually too narrow, so it needn't be nearer the real one than the gap without."], "structure": {"cell": {"a": 7.016, "b": 12.118, "c": 7.759, "beta": 107.28}, "sites": [["Tl", "2a", 0, 0, 0], ["Tl", "4g", 0, 0.3296, 0], ["Ca", "4h", 0, 0.1661, 0.5], ["Pa", "2d", 0, 0.5, 0.5], ["S", "4i", 0.2562, 0, 0.7069], ["S", "8j", 0.2232, 0.3437, 0.7]], "relaxed_in": "r²SCAN+rVV10", "before_relaxation": {"source": "a calculated one from the Alexandria database", "space_group": "C2/m", "cell": {"a": 7.101, "b": 12.272, "c": 7.825, "beta": 107.39}, "sites": [["Tl", "2a", 0, 0, 0], ["Tl", "4g", 0, 0.331, 0], ["Ca", "4h", 0, 0.1663, 0.5], ["Pa", "2d", 0, 0.5, 0.5], ["S", "4i", 0.2569, 0, 0.7042], ["S", "8j", 0.2218, 0.3446, 0.698]]}}, "values": {"formation_energy_eV_per_atom": -1.567, "energy_above_hull_meV_per_atom": 0, "cohesive_energy_eV_per_atom": 4.63, "band_gap_eV": 1.76, "gap_is_direct": false, "least_direct_gap_eV": 1.85, "density_g_per_cm3": 5.89, "volume_Å3_per_atom": 26.25, "magnetic_order": "none", "formation_energy_with_spin_orbit_eV_per_atom": -1.535, "band_gap_with_spin_orbit_eV": 1.63, "least_direct_gap_with_spin_orbit_eV": 1.63, "dimensions_of_bonding": 3, "is_polar": false, "nearest_neighbours_Å": {"Pa–S": 2.65, "Ca–S": 2.83, "Tl–S": 3.17}, "neighbours": {"Tl1": "6 S (4 at 3.18 and 2 at 3.29 Å) [TlS₆ octahedron, angles 73 to 107°]", "Tl2": "6 S (4 at 3.17 and 2 at 3.30 Å) [TlS₆ octahedron, angles 74 to 104°]", "Ca": "6 S (2 at 2.83, 2 at 2.84 and 2 at 2.85 Å) [CaS₆ octahedron, angles 81 to 95°]", "Pa": "6 S (4 at 2.65 and 2 at 2.67 Å) [PaS₆ octahedron]", "S1": "1 Pa at 2.67 Å, 2 Ca at 2.85 Å and 3 Tl (2 at 3.17 and 1 at 3.29 Å)", "S2": "1 Pa at 2.65 Å, 2 Ca at 2.83 and 2.84 Å and 3 Tl (1 at 3.17, 1 at 3.18 and 1 at 3.30 Å)"}, "shortest_distances_of_other_pairs_Å": {"Tl–Tl": 3.99}, "lowest_mixture_of_other_formulas": [{"formula": "Tl3PaS4", "space_group": "Cmmm", "share_of_atoms": 0.667, "formation_energy_eV_per_atom": -1.038, "structure_is_from": "OQMD"}, {"formula": "CaS", "space_group": "Fm-3m", "share_of_atoms": 0.333, "formation_energy_eV_per_atom": -2.485, "structure_is_from": "the Materials Project"}], "energy_above_that_mixture_meV_per_atom": -47}, "notes_on_the_results": {"notes": ["Through its 6 S, each Tl shares edges with 6 Tl, 4 Ca and 2 Pa, and corners with 4 Ca and 2 Pa. Through its 6 S, Ca shares edges with 6 Tl, 3 Ca and 3 Pa, and corners with 6 Tl. Through its 6 S, Pa shares edges with 6 Tl and 6 Ca, and corners with 6 Tl.", "No moments survive from a start with parallel spins.", "The band gap is indirect, from the zone-boundary point k = (0, 0, 0.5) to the zone-boundary point k = (0, 1, 0.5). The least direct gap lies at the zone-boundary point k = (0, 0, 0.5). Here k is in the reciprocal axes of the conventional cell."]}, "run_times": {"relaxation_and_ground_state": ["The learned potential PET-MAD, first guess at the structure, which DFT may not use (12 atoms): 12 s on 4 vCPUs (AMD EPYC).", "r²SCAN+rVV10 single point, 2 runs (12 atoms): 6 s (3×3×3 k-mesh) and 20 s (30 k-points, spin-polarised) on 4 vCPUs.", "r²SCAN+rVV10 relaxation, 2 runs (12 atoms): 6 s (30 k-points, 6 steps) and 7 s (135 k-points, 2 steps) on 16 vCPUs (AMD EPYC).", "r²SCAN+rVV10 single point with band energies, 2 runs (12 atoms, 30 k-points): 5 s (bands at 39 k-points) and 12 s (bands at 77 k-points) on 16 vCPUs.", "r²SCAN+rVV10+SOC single point with band energies, 2 runs (12 atoms, 3×3×3 k-mesh): 7 s (with a search for the band edges over many further k-points) and 11 s (bands at 11 k-points) on 16 vCPUs.", "Together these used 15 vCPU-minutes."]}}